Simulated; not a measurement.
{"formula": "Sc3MgRu2", "space_group": "P4/mmm", "property": "orbital make-up of the electronic states", "method": {"name": "r²SCAN, with Löwdin's projections of the states", "program": "our DFT code", "known_error": "In our tests on 61 crystals, our DFT code and VASP agreed within 0.05 eV on a centre and 1 point on a share nine times in ten, but another choice of orbitals often changes a share by 10 to 60% of itself, and typically moves a centre by 0.1 eV, or by 0.3 for an early metal's d and 0.7 for a metal's p."}, "notes": ["Our DFT code projects the states on free atoms' orbitals, made orthogonal by Löwdin's method, and our own script averages over energy, so counts and shares are approximate.", "A shell's centre is the mean energy of the middle 80% of its filled states, over all its element's atoms, and its marks are the means around their 10% and 90% points. Its count includes its share of the bonds, so a formally empty shell has one too.", "Energies are from the Fermi level, and states are counted down to −12 eV, or −17 for Sc 3d. A shell may have gaps between its marks, so its centre is a mean and needn't be a level. Weight in a distant band can pull a mark far out, and the centre too.", "Densities of states are of both spins, and are converged to about 5%, except beside narrow peaks and in dips. Those at the Fermi level are averaged over about 0.1 eV, so beside a steep edge they take in its tail.", "The rest of the states lies in shells that aren't named, such as most elements' outer s, or in no orbital, as between the atoms. Most metals' empty p shells aren't projected on, so their neighbours' counts and shares take in part of that weight.", "The d shell of Sc is wide enough to take in part of the neighbours' states, so its weight in the filled states and at the Fermi level can be too high."], "structure": {"cell": {"a": 3.243, "c": 10.777}, "sites": [["Sc", "1a", 0, 0, 0], ["Sc", "2g", 0, 0, 0.2852], ["Mg", "1d", 0.5, 0.5, 0.5], ["Ru", "2h", 0.5, 0.5, 0.1528]], "relaxed_in": "r²SCAN", "starting_structure": "a calculated one from the Materials Project"}, "values": {"filled_shells": {"Sc 3d": {"electrons_per_atom": 1.9, "centre_eV": -1.77, "lower_mark_eV": -3.2, "upper_mark_eV": -0.3}, "Ru 4d": {"electrons_per_atom": 7.6, "centre_eV": -1.94, "lower_mark_eV": -3.1, "upper_mark_eV": -0.9}}, "states_at_the_fermi_level_per_eV_per_atom": 0.6, "mean_states_per_eV_per_atom_in_ranges_from_the_fermi_level": {"−1.5 to 0 eV": 0.99, "−0.3 to 0 eV": 0.63, "0 to 0.3 eV": 0.48, "0 to 1.5 eV": 0.53}, "shares_at_the_fermi_level_percent": {"Sc 3d": 47, "Ru 4d": 15, "the rest": 38}, "states_at_the_fermi_level_per_eV_per_atom_of_its_element": {"Sc 3d": 0.57, "Ru 4d": 0.27}}, "ground_state": {"method": "r²SCAN", "program": "our DFT code", "energy_above_hull_meV_per_atom": 0, "magnetic_order": "none"}, "notes_on_the_results": {"notes": ["Within 1.5 eV of the Fermi level the density of states, per eV and atom and averaged over about 0.1 eV, is highest (1.56) at −1.45 eV. Within 1.5 eV of the Fermi level it is lowest (0.29) at +0.80 eV."]}, "run_times": {"this_property": ["Our DFT code, r²SCAN single point with density of states (6 atoms, 484 k-points, 2,400-point k-mesh for the density of states): 31 s on 4 vCPUs (Intel Xeon)."]}}